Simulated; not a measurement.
{"formula": "Zr3Ni", "space_group": "P4/mmm", "property": "relaxed structure and formation energy", "method": {"name": "r²SCAN", "program": "dft", "known_error": "On alloys and other crystals with few anions or none in our tests, it missed measured formation enthalpies by 0.05 eV per atom and volumes by 1.5% on average. Its competing phases and elements may have used any of our builds. Put on one zero, their energies agreed within 0.13 meV per atom in nine of ten, but about one magnetic run in fifty ended in another state."}, "notes": ["A learned potential took the relaxation's first steps, and DFT finished it. No distortion of lower symmetry was looked for, except any that an order of spins or orbitals brings, so the crystal may be unstable against one.", "The hull is built from a list of measured and predicted phases of these elements, in the same method. Most of those were relaxed by a learned potential and then loosely by DFT, which in a few left the potential's cell as it was.", "In our tests the cohesive energies of 22 transition metals missed by 0.4 eV per atom on average, and a compound carries its elements' errors in proportion.", "The states at the Fermi level are averaged over about 0.1 eV.", "A label such as Zr1 counts that element's sites, in the structure's order.", "The formation energy is relative to ω-Zr (lower in r²SCAN than its usual form) and ferromagnetic fcc Ni."], "structure": {"cell": {"a": 3.223, "c": 7.536}, "sites": [["Zr", "1a", 0, 0, 0], ["Zr", "2h", 0.5, 0.5, 0.2884], ["Ni", "1b", 0, 0, 0.5]], "relaxed_in": "r²SCAN", "before_relaxation": {"source": "a calculated one from the Alexandria database", "space_group": "P4/mmm", "cell": {"a": 3.23, "c": 7.591}, "sites": [["Zr", "1a", 0, 0, 0], ["Zr", "2h", 0.5, 0.5, 0.2874], ["Ni", "1b", 0, 0, 0.5]]}}, "values": {"formation_energy_eV_per_atom": -0.168, "energy_above_hull_meV_per_atom": 60, "cohesive_energy_eV_per_atom": 5.6, "band_gap_eV": 0.0, "states_at_fermi_level_per_eV_per_atom": 0.81, "unenhanced_sommerfeld_coefficient_mJ_per_K2_per_mol_of_atoms": 1.9, "density_g_per_cm3": 7.05, "volume_Å3_per_atom": 19.57, "magnetic_order": "none", "dimensions_of_bonding": 3, "is_polar": false, "nearest_neighbours_Å": {"Zr–Ni": 2.78, "Zr–Zr": 3.15}, "neighbours": {"Zr1": "12 Zr (8 at 3.15 and 4 at 3.22 Å) [cuboctahedron]", "Zr2": "4 Ni at 2.78 Å and 9 Zr (4 at 3.15, 1 at 3.19 and 4 at 3.22 Å)", "Ni": "8 Zr at 2.78 Å and 4 Ni at 3.22 Å"}, "lowest_mixture_of_other_formulas": [{"formula": "Zr2Ni", "space_group": "I4/mcm", "share_of_atoms": 0.75, "formation_energy_eV_per_atom": -0.305, "structure_is_from": "the Materials Project"}, {"formula": "Zr", "share_of_atoms": 0.25}], "energy_above_that_mixture_meV_per_atom": 60}, "notes_on_the_results": {"notes": ["Another structure of this formula, one built by analogy with a form of Zr₃Fe, in space group Cmcm, lies 55 meV per atom below the crystal. That structure has a formation energy of −0.223 eV per atom and 20.0 Å³ per atom, and is listed with 8 atoms in its primitive cell. On its own mesh of k-points, that structure's gap is zero in r²SCAN.", "No lower state came from starting with parallel or opposed spins."]}, "run_times": {"relaxation_and_ground_state": ["The learned potential PET-OMat, first guess at the structure, which DFT may not use (4 atoms): 10 s on 4 vCPUs (AMD EPYC).", "r²SCAN single point, 11 runs: from 5 s (4 atoms, 384 k-points, light settings) to 32 s (8 atoms, 243 k-points, spin-polarised, light settings) on 4 vCPUs (Intel Xeon), summing to 2.7 min.", "r²SCAN relaxation (4 atoms, 486 k-points, 6 steps): 14 s on 4 vCPUs (Intel Xeon).", "r²SCAN relaxation (4 atoms, 2,700 k-points, 5 steps): 14 s on 16 vCPUs (Intel Xeon).", "r²SCAN single point with band energies (4 atoms, 576 k-points, bands at 234 k-points): 12 s on 4 vCPUs (Intel Xeon).", "Together these used 17 vCPU-minutes."]}}